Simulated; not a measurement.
{"formula": "TaPd2Au", "space_group": "Pmmm", "property": "Mössbauer parameters", "of": {"nucleus": "197Au"}, "method": {"name": "r²SCAN", "program": "our DFT code", "known_error": "Those of linear gold(I) were 11 to 38% too small, and those of square-planar gold(III) up to 1.9 mm/s off, most of all where the measured one is near zero."}, "notes": ["Spin–orbit coupling is left out, which can move the gradients at and beside Ta and Au. In our tests it moved some heavy elements' by next to nothing, and Bi's in Bi₂Se₃ by over half."], "values": {"sites": {"Au": {"isomer_shift_mm_per_s": null, "quadrupole_splitting_mm_per_s": 1.01, "Vzz_1e21_V_per_m2": 9.54, "asymmetry": 0.01, "Vzz_axis": "along c (towards a neighbouring Ta)"}}}, "structure": {"cell": {"a": 2.883, "b": 3.892, "c": 5.706}, "sites": [["Ta", "1a", 0, 0, 0], ["Pd", "2t", 0.5, 0.5, 0.2421], ["Au", "1c", 0, 0, 0.5]], "relaxed_in": "r²SCAN", "starting_structure": "a calculated one from the Alexandria database"}, "ground_state": {"method": "r²SCAN", "program": "our DFT code", "energy_above_hull_meV_per_atom": 78, "magnetic_order": "none"}, "repeats": [{"of": "a Mössbauer calculation", "report": ["Where the record gives no value, any figure that this repeat has for it isn't a value either.", "Mössbauer parameters of ¹⁹⁷Au, by VASP in r²SCAN, for the crystal at rest and without moments. Every atom is held where it was in our DFT code's calculation of the quadrupole splitting.", "Au: quadrupole splitting +0.61 mm/s, from Vzz = +5.74 along c (towards a neighbouring Ta) and η = 0.08.", "The isomer shift isn't repeated, since VASP gives no density at a nucleus.", "Vzz is in 10²¹ V/m², and the splitting is for Q = +547 mb.", "Spin–orbit coupling is left out, which can move the gradients at and beside Ta and Au.", "The number of sites follows from the structure, which the repeat holds, so it isn't checked.", "In our repeats of about 150 crystals, VASP's gradients of over 10²¹ V/m² at Os to Hg differed in size from those of our DFT code by a median 19%, and were the larger four times in five."]}], "notes_on_the_results": {"notes": ["The parameters are for atoms at rest. Velocities are for the γ ray of 77.3 keV. The splitting has the sign of eQVzz, for the ground level's tabulated quadrupole moment Q of +547 mb (Stone, IAEA, INDC(NDS)-0833, 2021).", "At Au the isomer shift comes out as +2.06 mm/s.", "By Löwdin's projections in our DFT code, Au's d orbitals hold 9.65 electrons, and dxy + dx²−y² − (dxz + dyz)/2 − dz² is +0.11, with z along the axis of Vzz. These counts move charge from anions to cations, so they compare only between sites with like neighbours, and to about 0.03 electron. A positive imbalance makes Vzz more positive, but uneven p orbitals, which aren't counted, often outweigh it.", "The isomer shift is against a source in Pt, from the density at the nucleus by a straight line that is fitted to the measured shifts of 12 sites. It misses those by nearly a fifth of their range, so the shift isn't given as a value."]}, "run_times": {"this_property": ["Our DFT code, r²SCAN single point with electric field gradients (4 atoms, 15,120 k-points): 2.4 min on 4 vCPUs (Intel Xeon).", "Our DFT code, r²SCAN single point with electric field gradients on a coarser k-mesh as a check (4 atoms, 6,000 k-points): 73 s on 4 vCPUs (Intel Xeon).", "Our DFT code, r²SCAN single point (4 atoms, 3,072 k-points): 36 s on 4 vCPUs (AMD EPYC).", "Together these used 17 vCPU-minutes."]}}